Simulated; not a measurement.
{"formula": "Hf4Rh3Cu", "space_group": "I4/mmm", "property": "optical response and colour of a metal", "method": {"name": "r²SCAN", "program": "dft", "known_error": "In our tests on 21 metals, its reflectance near 633 nm missed the measured one by 4 percentage points in the median, but by 19 to 28 in copper, TiN and AuAl₂, and in an earlier test by 38 in VN."}, "notes": ["The spectrum is that of independent particles, without local fields or spin–orbit coupling. The free electrons' damping isn't calculated, but taken as 0.1 eV. The transitions between bands are smeared by 0.1 eV, and their lifetimes, which would smooth peaks and dips, are left out.", "A reflectance is a flat surface's at normal incidence, and the colour is that of its mirror reflection in daylight. They and ε are means over polarisations. The film is free-standing and has that mean ε, and the sunlight is AM1.5G. The sphere is far smaller than the wavelength, and a value for a range is a mean over photon energy. The dip is the lowest clear local minimum from 390 to 750 nm, and its place is only rough.", "The lowest plasmon is taken as the first energy at which ε₁ rises through zero with an ε₂ under 2, or under 5 if that zero is sharp. The strongest peak of energy loss can lie far higher. Over 8 eV ε₁ often grazes zero, so the plasmon can be many eV wide, and another zero could have counted. Its energy hasn't been tested against measurement."], "values": {"unscreened_plasma_energy_of_free_electrons_eV": 4.77, "least_unscreened_plasma_energy_over_polarisations_eV": 4.4, "polarisation_of_plasmon_and_onset": "across c", "lowest_plasmon_eV": 12.49, "interband_onset_eV": null, "reflectance_percent": {"450 nm": 30, "550 nm": 46, "633 nm": 56, "650 nm": 58}, "permittivity_at_633_nm": {"ε1": -5.3, "ε2": 9.8}, "dip_in_reflectance": {"wavelength_nm": 440, "reflectance_percent": 30}, "interband_ε2": {"0.5 eV": 90, "0.75 eV": 72, "1 eV": 44, "1.25 eV": 21, "1.5 eV": 13, "2 eV": 9.3, "3 eV": 7.9, "5 eV": 13}, "plasmonic_quality_−ε1/ε2_at_633_nm": 0.54, "colour_CIELAB": {"L*": 73, "a*": 4, "b*": 18, "C*": 18}, "sunlight_absorbed_by_an_opaque_piece_percent": 39, "daylight_through_a_10_nm_film_percent": 44, "width_of_hyperbolic_range_eV": 0.0, "absorption_of_a_small_sphere_in_water_um2_per_um3": {"400 to 700 nm": 23, "700 to 1350 nm": 5.2}, "mean_interband_ε2_from_800_to_2500_nm": 45}, "structure": {"cell": {"a": 4.649, "c": 12.692}, "sites": [["Hf", "8g", 0, 0.5, 0.1248], ["Rh", "2a", 0, 0, 0], ["Rh", "4e", 0, 0, 0.2557], ["Cu", "2b", 0, 0, 0.5]], "relaxed_in": "r²SCAN", "starting_structure": "a calculated one from the Alexandria database"}, "ground_state": {"method": "r²SCAN", "program": "dft", "energy_above_hull_meV_per_atom": 62, "magnetic_order": "none"}, "notes_on_the_results": {"notes": ["The free electrons' plasma energy is 4.77 eV (4.9 across c and 4.4 along c). The plasmon is given for light polarised across c, where the crystal conducts best. That polarisation's ε₁ first rises through zero at 2.44 eV, but with an ε₂ of 7.2 that is too damped to count as a plasmon. The lowest zero that is sharp, or has little loss, is the plasmon at 12.49 eV.", "Up to 8 eV, the mean ε₂ of the transitions between bands has a local peak of 16 at 4.5 eV. For light polarised across c, the ε₂ of the transitions between bands is already over 1 at 0.3 eV, the lowest energy that is looked at, so no onset is given. A clear window, in which it stays under 1 just above the plasmon, is looked for only where the plasmon lies under 5 eV.", "At 633 nm, depending on the polarisation, it reflects 58% across c and 52% along c, a contrast of 6 points.", "Between 0.5 and 5 eV, a small sphere of it in water absorbs with its most prominent peak at 2.42 eV, where its cross-section for each volume is 29 μm² per μm³ and ε is −0.21 + 7.3i for the polarisation that absorbs most. By 5 eV that cross-section has risen further, to 40. The sphere's plasmon needs ε₁ near −3.5 and a small ε₂.", "From 4.55 eV to 4.85 eV, ε₁ is negative for one polarisation and positive for another. But to count as hyperbolic it has to be larger in size than ε₂ in both, and no such range is 0.05 eV wide. Within that stretch it comes nearest at 4.64 eV, where ε is 1.9 + 16i across c and −1.9 + 16i along c."]}, "run_times": {"this_property": ["r²SCAN single point with independent-particle optics (8 atoms, 512 k-points, 166 bands, k·p interpolation between the k-points): 2.5 min on 4 vCPUs (AMD EPYC)."]}}